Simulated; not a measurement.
{"formula": "Cs3La2YO6", "space_group": "C2/m", "property": "band gap", "method": {"name": "HSE06, without phonons or spin–orbit coupling, but for the values that name the coupling", "program": "dft", "known_error": "In our tests on 150 semiconductors to which it gave 1 to 4 eV, HSE06 missed the measured gap by 0.3 eV on average, and was up to about 1 eV too narrow in ionic ones."}, "notes": ["HSE06's band edges were sought on its k-mesh, at points where the ground state's bands lie at or near their edges, and where its own levels pointed to a narrower gap. So a place that symmetry doesn't fix is usually taken from those bands, and is only rough.", "Coordinates of k are in the reciprocal axes of the conventional cell."], "structure": {"cell": {"a": 6.388, "b": 11.062, "c": 7.202, "beta": 107.16}, "sites": [["Cs", "2a", 0, 0, 0], ["Cs", "4g", 0, 0.3345, 0], ["La", "4h", 0, 0.1668, 0.5], ["Y", "2d", 0, 0.5, 0.5], ["O", "4i", 0.2381, 0, 0.6694], ["O", "8j", 0.2152, 0.3409, 0.6682]], "relaxed_in": "r²SCAN", "starting_structure": "a calculated one from the Alexandria database"}, "values": {"band_gap_eV": 3.95, "gap_type": "indirect", "valence_top_at": "near k = (0.11, 0.02, 0.24)", "conduction_bottom_at": "zone-boundary point k = (0, 1, 0)", "least_direct_gap_eV": 4.03, "least_direct_gap_at": "zone-boundary point k = (0.5, 0.5, −0.5)", "band_gap_with_spin_orbit_eV": 3.93}, "ground_state": {"method": "r²SCAN", "program": "dft", "energy_above_hull_meV_per_atom": 9, "band_gap_eV": 3.03, "magnetic_order": "none"}, "notes_on_the_results": {"notes": ["The gap with spin–orbit coupling is HSE06's, less the 0.02 eV that the coupling takes from the gap in r²SCAN on this structure."]}, "run_times": {"this_property": ["HSE06 single point with band energies (12 atoms, 3×3×3 k-mesh, bands at 7 k-points): 14 s on 16 vCPUs (Intel Xeon).", "r²SCAN+SOC single point with band energies (12 atoms, 36 k-points, with a search for the band edges over many further k-points): 24 s on 16 vCPUs (Intel Xeon).", "Together these used 10 vCPU-minutes.", "Of these, the runs added for a study of the band edges with spin–orbit coupling (methods run: r²SCAN+SOC) used 6.4 vCPU-minutes.", "A calculation may also rest on runs that weren't added for it."]}}